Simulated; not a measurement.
{"formula": "Co(NH3)6(SeCN)Cl2", "space_group": "C2/m", "property": "band gap", "method": {"name": "HSE06, without phonons or spin–orbit coupling, but for the values that name the coupling", "program": "dft", "known_error": "In our tests on crystals of molecules or rare-gas atoms, HSE06's gap was 2 to 4.6 eV narrower than our G₀W₀'s and 3.8 narrower than one measured band gap, though 0.3 above one edge of absorption."}, "notes": ["If this gap lies between the filled and the empty d levels of Co, HSE06 may overstate it, since in pyrite it sets such levels over 1 eV farther apart than GW does (Zhang and Jiang, 2021, Front. Chem. 9, 747972).", "Coordinates of k are in the reciprocal axes of the conventional cell.", "The remaining notes are on the crystal's structure and ground state.", "r²SCAN puts the magnetic metals Cr, Fe and Co too low in energy beside many of their compounds, so this crystal's energy above the hull may be too high."], "structure": {"cell": {"a": 12.822, "b": 7.066, "c": 13.85, "beta": 115.55}, "sites": [["Co", "2a", 0, 0, 0], ["Co", "2d", 0, 0.5, 0.5], ["C", "4i", 0.2291, 0, 0.8058], ["N", "4i", 0.0748, 0, 0.1565], ["N", "4i", 0.1418, 0, 0.8133], ["N", "4i", 0.3979, 0, 0.5707], ["N", "8j", 0.0919, 0.3, 0.5982], ["N", "8j", 0.108, 0.1928, 0.9976], ["H", "4i", 0.0142, 0, 0.1865], ["H", "4i", 0.3115, 0, 0.518], ["H", "8j", 0.0908, 0.3843, 0.3818], ["H", "8j", 0.039, 0.1907, 0.598], ["H", "8j", 0.0962, 0.3183, 0.0282], ["H", "8j", 0.1046, 0.22, 0.9238], ["H", "8j", 0.1317, 0.3454, 0.6761], ["H", "8j", 0.1252, 0.1165, 0.1878], ["H", "8j", 0.1523, 0.2419, 0.5776], ["H", "8j", 0.1911, 0.152, 0.0463], ["Se", "4i", 0.3659, 0, 0.7981], ["Cl", "4i", 0.1239, 0, 0.4206], ["Cl", "4i", 0.3522, 0, 0.1704]], "relaxed_in": "r²SCAN+rVV10", "starting_structure": "a measured one from the Crystallography Open Database"}, "values": {"band_gap_eV": 4.2, "gap_type": "indirect", "valence_top_at": "Γ", "conduction_bottom_at": "zone-boundary point k = (0.5, 0.5, −0.5)", "least_direct_gap_eV": 4.28, "least_direct_gap_at": "zone-boundary point k = (0.5, 0.5, 0)", "band_gap_with_spin_orbit_eV": 4.17}, "ground_state": {"method": "r²SCAN+rVV10", "program": "dft", "energy_above_hull_meV_per_atom": 3, "band_gap_eV": 3.0, "magnetic_order": "none"}, "notes_on_the_results": {"notes": ["The gap with spin–orbit coupling is HSE06's, less the 0.03 eV that the coupling takes from the gap in r²SCAN on this structure."]}, "run_times": {"this_property": ["HSE06 single point with band energies (60 atoms, 15 k-points, bands at 6 k-points): 21 s on 16 vCPUs (AMD EPYC).", "r²SCAN single point, 2 runs (60 atoms): 6 s (25 k-points) and 10 s (81 k-points) on 16 vCPUs (AMD EPYC).", "r²SCAN single point with band energies, 2 runs (60 atoms, 25 k-points): 11 s (bands at 12 k-points) and 62 s (bands at 55 k-points) on 16 vCPUs (Intel Xeon).", "r²SCAN+SOC single point with band energies (60 atoms, 25 k-points, with a search for the band edges over many further k-points): 44 s on 16 vCPUs (Intel Xeon).", "Together these used 41 vCPU-minutes.", "Of these, the runs added for a study of the band edges with spin–orbit coupling (methods run: r²SCAN, r²SCAN+SOC) used 35 vCPU-minutes.", "A calculation may also rest on runs that weren't added for it."]}}